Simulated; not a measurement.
{"material": "amorphous Y₀.₆Ti₀.₄O₁.₇ on SiGe", "family": "amorphous insulators on silicon, germanium and other cubic channels", "design": {"channel": "SiGe", "host": "Y", "guest": "Ti", "share": 0.4, "nitrogen": 0}, "what": "one cell of amorphous Y₀.₆Ti₀.₄O₁.₇", "formula": "Ti15Y22O63", "method": "Quenched from the melt with the learned potential PET-MAD, which also gave the vibrations, and relaxed with its cell in r²SCAN (our DFT code). The gap with vibrations is from one snapshot, so its difference from the gap at rest is noisy. A gap is at Γ. It passes over one filled level for every 20 anions, and up to as many empty ones that are spread over fewer than ten atoms. The optical permittivity is from r²SCAN in VASP.", "check_against_measurements": {"summary": "This method failed its check, against internal photoemission from one group on 12 channels and photoemission from seven groups on silicon. Between channels, a change in the insulator's conduction edge over the channel's valence edge was 0.68 eV off (root mean square), where 0.5 was allowed and predicting no change gives 0.70. A change of insulator was 0.69 eV off for electrons, against 0.64, and 0.87 for holes, against 0.92. Without silica, both were about twice as far off as predicting no change. Against internal photoemission, the conduction edges of insulators other than silica lay 0.5 eV too low on silicon, on average, and 0.5 eV too high on germanium. Barriers for holes were 0.7 eV too high on average, and Al₂O₃'s and HfO₂'s on silicon 0.9 to 2.3 eV too high. Nine of the alloy channels weren't compared, SiGe among them. The channel's gap, which the barrier for electrons subtracts, is unchecked, as are the density, the permittivity and the bonds.", "properties": {}}, "caveats": ["By our own rule, a cell is partly crystallised if its cations' strongest Bragg peak is over half a perfect crystal's. Glassy ones have 0.15 to 0.4 of it, and some lie between.", "The hybrid's gaps of these glasses can miss those of real films by about 2 eV either way. Silica's is 9.9 eV against a measured 8.9 (Afanas'ev and Stesmans, 2000)."], "quench_ps": 13.8, "partly_crystallised": false, "density_g_cm3": 4.432, "optical_permittivity_zz": 4.016, "gap_ev": {"r2scan": 3.802, "hse06": 5.058, "dielectric_dependent_pbe0": 5.818, "dielectric_dependent_pbe0_with_vibrations": 5.753}, "cations": {"Ti": {"anions_around": 5.333, "median_bond_angstrom": 1.926}, "Y": {"anions_around": 6.727, "median_bond_angstrom": 2.3}}, "largest_force_left_ev_angstrom": 0.042, "structure_from_learned_potential": {"lattice_angstrom": [[11.138, 0.0, 0.0], [0.0, 11.138, 0.0], [0.0, 0.0, 11.138]], "sites_fractional": [["Y", 0.4128, 0.562, 0.7033], ["Y", 0.7356, 0.6481, 0.9129], ["O", 0.2373, 0.4106, 0.4968], ["Ti", 0.5104, 0.1893, 0.0383], ["Ti", 0.2101, 0.705, 0.1942], ["O", 0.3068, 0.2798, 0.2832], ["Y", 0.7317, 0.3677, 0.7123], ["Ti", 0.4083, 0.2322, 0.6641], ["O", 0.6121, 0.2329, 0.1808], ["O", 0.6202, 0.2946, 0.9401], ["Y", 0.6526, 0.5898, 0.4278], ["O", 0.4026, 0.1781, 0.9134], ["O", 0.2341, 0.0719, 0.3656], ["Ti", 0.0344, 0.1178, 0.3712], ["O", 0.588, 0.0606, 0.9813], ["O", 0.3075, 0.7411, 0.7916], ["O", 0.0032, 0.9366, 0.0011], ["Y", 0.505, 0.2691, 0.3453], ["O", 0.1996, 0.2215, 0.0767], ["O", 0.362, 0.703, 0.1003], ["Ti", 0.2257, 0.266, 0.447], ["Y", 0.011, 0.1596, 0.0136], ["O", 0.8548, 0.5252, 0.0059], ["O", 0.5754, 0.6969, 0.2579], ["O", 0.8401, 0.911, 0.2737], ["O", 0.4041, 0.0912, 0.1608], ["O", 0.8474, 0.5365, 0.7642], ["O", 0.3851, 0.2258, 0.5033], ["Y", 0.4577, 0.543, 0.1892], ["O", 0.2283, 0.8861, 0.2015], ["Y", 0.0173, 0.8918, 0.1846], ["O", 0.1053, 0.2449, 0.8444], ["Ti", 0.7101, 0.7961, 0.2229], ["O", 0.3799, 0.842, 0.3853], ["Ti", 0.8953, 0.5835, 0.6163], ["Y", 0.1395, 0.5744, 0.4513], ["Y", 0.4306, 0.8868, 0.1739], ["Y", 0.7736, 0.3445, 0.0801], ["O", 0.0166, 0.7085, 0.5695], ["Ti", 0.9528, 0.8998, 0.8519], ["O", 0.468, 0.9005, 0.6382], ["O", 0.8005, 0.1943, 0.6316], ["Y", 0.994, 0.4441, 0.8922], ["Y", 0.2724, 0.3321, 0.9161], ["Ti", 0.3883, 0.7982, 0.545], ["Y", 0.6542, 0.8235, 0.6753], ["O", 0.2616, 0.558, 0.2573], ["O", 0.9305, 0.0565, 0.8176], ["O", 0.1025, 0.1727, 0.5331], ["O", 0.2727, 0.658, 0.5854], ["O", 0.0877, 0.2785, 0.3378], ["O", 0.8175, 0.8091, 0.8202], ["O", 0.403, 0.8873, 0.9727], ["O", 0.0218, 0.5049, 0.3055], ["O", 0.5171, 0.6781, 0.5645], ["O", 0.8822, 0.1665, 0.3669], ["O", 0.6463, 0.0142, 0.743], ["Y", 0.9019, 0.3711, 0.4028], ["Ti", 0.4029, 0.7295, 0.9219], ["O", 0.0677, 0.0827, 0.2028], ["O", 0.139, 0.7491, 0.3474], ["Y", 0.7461, 0.1275, 0.877], ["O", 0.039, 0.951, 0.407], ["O", 0.5944, 0.4919, 0.7846], ["O", 0.8188, 0.1405, 0.0694], ["O", 0.8437, 0.3048, 0.8683], ["Y", 0.7352, 0.0852, 0.2502], ["O", 0.3966, 0.5477, 0.902], ["O", 0.1592, 0.4643, 0.9962], ["O", 0.5706, 0.2237, 0.6731], ["O", 0.0671, 0.6997, 0.1237], ["O", 0.086, 0.8838, 0.7545], ["O", 0.974, 0.337, 0.0892], ["O", 0.7752, 0.6981, 0.5719], ["O", 0.6359, 0.146, 0.4288], ["O", 0.749, 0.9461, 0.5413], ["O", 0.6163, 0.9329, 0.2102], ["O", 0.8029, 0.6949, 0.3345], ["Ti", 0.1506, 0.731, 0.6975], ["Y", 0.8851, 0.8318, 0.4621], ["O", 0.5236, 0.4596, 0.3538], ["O", 0.0876, 0.6142, 0.7763], ["O", 0.6097, 0.5349, 0.0402], ["O", 0.7855, 0.4394, 0.2604], ["Ti", 0.5299, 0.4444, 0.9368], ["O", 0.4283, 0.3715, 0.0591], ["Y", 0.114, 0.0991, 0.7109], ["Ti", 0.6853, 0.0996, 0.5838], ["Y", 0.8954, 0.5894, 0.1851], ["Ti", 0.2124, 0.9039, 0.3961], ["O", 0.3142, 0.1061, 0.713], ["O", 0.996, 0.4722, 0.5515], ["O", 0.7787, 0.7439, 0.0886], ["O", 0.5534, 0.7385, 0.8468], ["Ti", 0.2546, 0.1374, 0.206], ["O", 0.2313, 0.8798, 0.5553], ["O", 0.7686, 0.4646, 0.5376], ["Y", 0.4581, 0.0044, 0.827], ["Y", 0.1445, 0.3996, 0.1793], ["O", 0.3586, 0.3719, 0.7312]]}, "structure_after_r2scan": {"lattice_angstrom": [[11.202, -0.157, 0.095], [-0.157, 11.232, -0.08], [0.095, -0.08, 10.968]], "sites_fractional": [["Y", 0.4124, 0.5658, 0.7033], ["Y", 0.7384, 0.6439, 0.912], ["O", 0.2312, 0.4144, 0.5041], ["Ti", 0.5121, 0.195, 0.0342], ["Ti", 0.2127, 0.7087, 0.1958], ["O", 0.3057, 0.2862, 0.2852], ["Y", 0.7284, 0.3653, 0.7153], ["Ti", 0.407, 0.232, 0.6654], ["O", 0.6157, 0.2327, 0.1784], ["O", 0.6212, 0.2991, 0.9358], ["Y", 0.6591, 0.5829, 0.4252], ["O", 0.4033, 0.1823, 0.9099], ["O", 0.2345, 0.0744, 0.3653], ["Ti", 0.0317, 0.1181, 0.3729], ["O", 0.5844, 0.0648, 0.9779], ["O", 0.3061, 0.7351, 0.7959], ["O", 0.9983, 0.9391, 0.002], ["Y", 0.503, 0.2659, 0.3416], ["O", 0.1973, 0.2253, 0.0773], ["O", 0.3699, 0.7098, 0.1051], ["Ti", 0.2233, 0.2716, 0.45], ["Y", 0.0101, 0.1599, 0.0158], ["O", 0.8551, 0.5221, 0.0058], ["O", 0.5866, 0.6874, 0.2651], ["O", 0.8404, 0.912, 0.2752], ["O", 0.4034, 0.1009, 0.1623], ["O", 0.8479, 0.5333, 0.7664], ["O", 0.3812, 0.233, 0.5037], ["Y", 0.4575, 0.5457, 0.1949], ["O", 0.2277, 0.8874, 0.2008], ["Y", 0.0183, 0.8896, 0.1844], ["O", 0.106, 0.242, 0.8441], ["Ti", 0.714, 0.7929, 0.2239], ["O", 0.381, 0.847, 0.3791], ["Ti", 0.8938, 0.5823, 0.6164], ["Y", 0.1395, 0.5755, 0.452], ["Y", 0.4299, 0.9, 0.1686], ["Y", 0.7731, 0.3436, 0.0796], ["O", 0.017, 0.7066, 0.5714], ["Ti", 0.9506, 0.8988, 0.8512], ["O", 0.4676, 0.8986, 0.6369], ["O", 0.794, 0.1911, 0.6341], ["Y", 0.9949, 0.4416, 0.8899], ["Y", 0.2723, 0.3315, 0.9154], ["Ti", 0.3893, 0.7973, 0.5389], ["Y", 0.6502, 0.8193, 0.6746], ["O", 0.2611, 0.5626, 0.2594], ["O", 0.9298, 0.0525, 0.8135], ["O", 0.1001, 0.174, 0.5348], ["O", 0.2739, 0.6599, 0.5844], ["O", 0.0878, 0.2771, 0.3379], ["O", 0.8158, 0.8081, 0.8186], ["O", 0.3997, 0.891, 0.9679], ["O", 0.022, 0.5028, 0.3047], ["O", 0.5165, 0.6797, 0.5617], ["O", 0.881, 0.1651, 0.3665], ["O", 0.6446, 0.0109, 0.7408], ["Y", 0.9012, 0.3692, 0.4015], ["Ti", 0.4045, 0.7309, 0.9246], ["O", 0.0681, 0.0812, 0.2028], ["O", 0.1414, 0.7506, 0.3504], ["Y", 0.7494, 0.125, 0.8718], ["O", 0.0409, 0.9514, 0.409], ["O", 0.5954, 0.4942, 0.7839], ["O", 0.817, 0.1396, 0.0664], ["O", 0.8454, 0.3023, 0.8659], ["Y", 0.7336, 0.0811, 0.2484], ["O", 0.3995, 0.5496, 0.9061], ["O", 0.16, 0.4636, 0.9938], ["O", 0.5661, 0.2162, 0.674], ["O", 0.0711, 0.7006, 0.1241], ["O", 0.0867, 0.8822, 0.7565], ["O", 0.9726, 0.3372, 0.0907], ["O", 0.7748, 0.6945, 0.5747], ["O", 0.6293, 0.14, 0.4262], ["O", 0.7465, 0.9431, 0.5381], ["O", 0.6188, 0.9246, 0.2048], ["O", 0.8116, 0.6958, 0.3344], ["Ti", 0.152, 0.731, 0.7008], ["Y", 0.8864, 0.8308, 0.4659], ["O", 0.5226, 0.4551, 0.3542], ["O", 0.0849, 0.6157, 0.7793], ["O", 0.6109, 0.5366, 0.0426], ["O", 0.7844, 0.4416, 0.2641], ["Ti", 0.529, 0.4477, 0.9379], ["O", 0.4285, 0.3729, 0.0618], ["Y", 0.1139, 0.0956, 0.7104], ["Ti", 0.6814, 0.0935, 0.5811], ["Y", 0.8987, 0.5887, 0.1856], ["Ti", 0.2134, 0.9069, 0.397], ["O", 0.3111, 0.1046, 0.7111], ["O", 0.9938, 0.4721, 0.5514], ["O", 0.785, 0.7406, 0.0879], ["O", 0.5538, 0.7369, 0.8473], ["Ti", 0.2528, 0.1442, 0.2075], ["O", 0.235, 0.8795, 0.5563], ["O", 0.7689, 0.4602, 0.5387], ["Y", 0.4562, 0.0088, 0.8215], ["Y", 0.1444, 0.4017, 0.1792], ["O", 0.3619, 0.3739, 0.7311]]}, "run_times": ["r²SCAN and HSE06 on the channel's crystal in our DFT code (8 atoms): 40 s on 16 vCPUs (AMD EPYC).", "melt, quench and vibrations of the glass with PET-MAD, 6 runs (100 atoms): 2,021 to 2,573 s each on 4 vCPUs (AMD EPYC).", "r²SCAN relaxation of the glass in our DFT code, 6 runs (100 atoms): 117 to 569 s each on 16 vCPUs (AMD EPYC, Intel Xeon).", "levels of the glass in our DFT code, once with HSE06 and twice with dielectric-dependent PBE0, 6 runs (100 atoms): 233 to 410 s each on 16 vCPUs (AMD EPYC, Intel Xeon).", "melt and quench of the insulator on the channel with PET-MAD, 10 runs (220 atoms): 956 to 1,367 s each on 16 vCPUs (AMD EPYC).", "r²SCAN relaxation of the stack in our DFT code, 10 runs (220 atoms): 163 to 294 s each on 16 vCPUs (AMD EPYC, Intel Xeon)."]}